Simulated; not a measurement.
{"formula": "HgCd4Se5", "space_group": "P3m1", "property": "point defect", "of": {"defect": "Se vacancy", "site": ["Se", "1b", "1/3", "2/3", 0.175]}, "method": {"name": "r²SCAN+rVV10 supercell at one k-point, searched from several starting structures in PBEsol, corrected for its size, and set against HSE06's band edges", "program": "VASP 6.6.1, with our DFT code for the band edges and the permittivity, and pydefect 0.10.1 for the correction", "known_error": "Seven anion vacancies' levels were 0.6 eV from measured ones on average; formation energies were 0.5 eV off for Schottky and Frenkel pairs, nearly all in halides, and a like calculation of neutral oxygen vacancies was 0.8 eV off."}, "notes": ["Only the nearest neighbours are listed, so longer bonds may be left out."], "caution": "Some of these results are doubtful; see the notes after them.", "structure": {"cell": {"a": 4.322, "c": 35.27}, "sites": [["Hg", "1a", 0, 0, 0], ["Hg", "1a", 0, 0, 0.2008], ["Cd", "1a", 0, 0, 0.4006], ["Cd", "1a", 0, 0, 0.6], ["Cd", "1a", 0, 0, 0.7995], ["Cd", "1b", "1/3", "2/3", 0.0998], ["Cd", "1b", "1/3", "2/3", 0.3008], ["Cd", "1b", "1/3", "2/3", 0.5003], ["Cd", "1b", "1/3", "2/3", 0.6997], ["Cd", "1b", "1/3", "2/3", 0.8991], ["Se", "1a", 0, 0, 0.0755], ["Se", "1a", 0, 0, 0.2763], ["Se", "1a", 0, 0, 0.4756], ["Se", "1a", 0, 0, 0.6751], ["Se", "1a", 0, 0, 0.8745], ["Se", "1b", "1/3", "2/3", 0.175], ["Se", "1b", "1/3", "2/3", 0.3759], ["Se", "1b", "1/3", "2/3", 0.5753], ["Se", "1b", "1/3", "2/3", 0.7748], ["Se", "1b", "1/3", "2/3", 0.9742]], "relaxed_in": "r²SCAN+rVV10", "starting_structure": "a calculated one from the Materials Project"}, "values": {"host_band_gap_eV": 0.94, "stable_charges": [2, 0], "further_charges_may_be_stable": true, "transition_levels": [{"charges": "+2/0", "above_valence_band_eV": 0.37, "below_conduction_band_eV": 0.57}], "formation_energy_with_fermi_level_at_valence_band_top_eV": {"+2": 0.25, "+1": 1.16, "0": 0.99}, "formation_energy_with_fermi_level_in_mid_gap_eV": 0.99, "growth_for_these_energies": {"favours_the_defect": "most", "chemical_potentials_from_elements_at_0_K_eV": {"Se": -0.51}, "in_equilibrium_with": ["the phases into which the crystal would decompose, in its place", "elemental Hg", "solid HgSe from the Materials Project"]}, "opposite_growth": {"chemical_potentials_from_elements_at_0_K_eV": {"Se": 0.0}, "in_equilibrium_with": ["the phases into which the crystal would decompose, in its place", "elemental Se"], "adds_to_formation_energy_eV": 0.51}}, "ground_state": {"method": "r²SCAN+rVV10", "program": "our DFT code", "energy_above_hull_meV_per_atom": 7, "magnetic_order": "none"}, "notes_on_the_results": {"notes": ["Charges from +2 to 0 were calculated, in a supercell of 80 atoms whose images lie 8.6 Å apart. There, at one mean-value k-point, away from Γ, VASP relaxed ten defect structures with PBEsol, and then, with r²SCAN+rVV10, the best at each charge that the defect held. A relaxation stops, often at its first step in the second functional, once it is predicted to gain under 4 meV more in the first or 8 meV in the second, and that gain is counted. One that runs out of steps may have up to 50 meV left. The size correction (after Kumagai and Oba) uses a static permittivity taken as 11.3 to 11.4 by axis. In our DFT code's perturbation theory with r²SCAN a polar vibration is too near zero in frequency to fix the permittivity, and that vibration is taken as real and very soft. That functional gives this crystal a direct gap of only 0.50 eV, so the permittivity is a rough one, from a coarse k-mesh that avoids the points of high symmetry. Of three sites it is on the one that is lowest at a charge of +2, by 0.69 and 0.73 eV in PBEsol. Its other charges were started only there, and on another site its levels may differ. Of the ten sites that Se has, only three were calculated.", "Aligned by the mean electrostatic potential, HSE06's valence-band top lies 0.26 eV below r²SCAN+rVV10's, and its conduction-band bottom 0.24 eV above r²SCAN+rVV10's, whose gap is 0.45 eV with the supercell's settings. These values leave out spin–orbit coupling, which narrows the ground state's gap by 0.10 eV. Unless it is said below, a deep level stays put while those edges move, so its depth changes by that edge's shift.", "The level (+2/0) takes more than one electron at once (negative U), and there the charge +1 lies 0.54 eV higher.", "At a charge of +2, its nearest Cd (at first 2.65 Å away) moves about 0.9 Å outwards, and its 3 nearest Hg (at first 2.66 Å away) move about 0.5 Å outwards. At a charge of 0, one Hg atom nearby moves 1.5 Å towards the site, and then has 1 Cd at 2.83 Å and 3 Se at 3.12 to 3.32 Å.", "These energies put the crystal 7 meV per atom above its competing phases of other formulas, which is within the functional's error, so it is taken as level with them, which narrows the chemical potentials' range or fixes them.", "No run was made at a negative charge, since the search stops where PBEsol shows no level of the defect's own for more electrons, so such a state isn't ruled out. Not every starting structure settled in the search for a distortion that traps an electron at a charge of +2, so a lower state at a charge of +1 may have been missed.", "The remaining notes are on the crystal's structure and ground state.", "The ground state's band edges weren't searched for again with spin–orbit coupling, so its gap with that may be too wide.", "In r²SCAN+rVV10, a gap as narrow as this crystal's is often half the real one, or less."]}, "run_times": {"this_property": ["Our DFT code, r²SCAN single point (20 atoms, 27 k-points): 30 s on 4 vCPUs (AMD EPYC).", "Our DFT code, r²SCAN single point (20 atoms, 144 k-points): 47 s on 16 vCPUs (Intel Xeon).", "Our DFT code, r²SCAN single point with band energies (20 atoms, 49 k-points, bands at 46 k-points): 37 s on 16 vCPUs (AMD EPYC).", "Our DFT code, r²SCAN single point with band energies (20 atoms, 49 k-points, bands at 3 k-points): 42 s on 4 vCPUs (AMD EPYC).", "Our DFT code, HSE06 single point (20 atoms, 49 k-points): 3.4 min on 32 vCPUs (Intel Xeon).", "Our DFT code, r²SCAN single point with band energies (20 atoms, 49 k-points, bands at 4 k-points): 27 s on 4 vCPUs (AMD EPYC).", "Our DFT code, r²SCAN DFPT permittivity and Born charges with their ground state (20 atoms, 25 k-points): 98 s on one H100 GPU.", "Our DFT code, r²SCAN DFPT Γ-point phonons with their ground state (20 atoms, 25 k-points): 97 min on 16 vCPUs (AMD EPYC).", "pydefect, finite-size charge corrections, 16 runs: 2 to 4 s each on 4 vCPUs, summing to 38 s.", "Its runs, timed or not, include those on the perfect crystal, and any on an element, but not those behind its hull of competing phases."]}}